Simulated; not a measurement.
{"formula": "K2C2O4·H2O", "space_group": "C2/c", "property": "lattice thermal conductivity", "of": {"temperature_K": 300}, "method": {"name": "the phonons' Boltzmann equation with three-phonon, four-phonon and isotope scattering, and wave-like tunnelling between branches, on forces from r²SCAN", "program": "The DFT code, phono3py 4.13 and FourPhonon 1.3, with our own scripts for the force constants", "known_error": "In our tests near 300 K, some in PBEsol, crystals that were too anharmonic for this method or had imaginary modes came out at 0.3 to 4 times the measured value."}, "notes": ["The crystal is taken as perfectly ordered, and any mixing of its elements on one kind of site, as in a solid solution, would usually lower the conductivity, and greatly if their masses differ widely.", "An element's sites are numbered in the order in which the structure lists them.", "Wavevectors q are in the reciprocal axes of the conventional cell.", "The remaining notes are on the crystal's structure and ground state.", "The gap in r²SCAN is typically 20 to 30% too narrow, by our tests."], "caution": "Some of these results are doubtful; see the notes after them.", "structure": {"cell": {"a": 8.907, "b": 6.318, "c": 10.511, "beta": 109.75}, "sites": [["K", "8f", 0.1365, 0.1603, 0.1346], ["H", "8f", 0.0354, 0.4168, 0.691], ["C", "8f", 0.2302, 0.3244, 0.5523], ["O", "4e", 0, 0.4891, 0.25], ["O", "8f", 0.1167, 0.2665, 0.5904], ["O", "8f", 0.1857, 0.0139, 0.4084]], "relaxed_in": "r²SCAN", "starting_structure": "a calculated one from the Materials Project"}, "values": {"conductivity_W_per_m_K": null}, "ground_state": {"method": "r²SCAN", "program": "dft", "energy_above_hull_meV_per_atom": 46, "magnetic_order": "none"}, "notes_on_the_results": {"notes": ["The conductivity isn't settled, since the calculation gives its phonons a mean width of 30.8% of their frequencies, counting none as over 100%, which is too wide for the method, whose limit is 8%. That width may be the method's error, since the crystal has stiff bonds, with phonons up to 3392 cm⁻¹, and where such bonds swing, as in a molecular ion, this method can overstate four-phonon scattering. Without four-phonon scattering, whose calculated rates are unsure once they are so high, the mean width would be 4.2%. The fitted force constants give no imaginary phonon.", "The solution itself came to 1.06 W/(m K), as a mean over directions. That and the figures below may be far off, and count as no values. In our tests, crystals that were too anharmonic mostly came out at 0.4 to 0.9 times their measured conductivities, but CuI at 4 times. The force constants were fitted to the forces in 70 randomly displaced supercells, with Born charges found by perturbation theory with r²SCAN.", "By direction, the solution came to 1.13 W/(m K) along a, 1.08 along b and 1.33 along c, and its principal values are 0.51, 1.08 and 1.59. The lowest lies 29° from the normal to b and c.", "The heat capacity is 2.00 MJ/(m³ K). In displacements as large as classical thermal motion's, the cubic forces are 16% of the harmonic ones. The strongest bonds set that figure, which says little of a loosely held atom. Over all the modes, most of which carry little heat, the phonons' widths are on average 30.8% of their frequencies, and would be 4.2% without four-phonon scattering. Four-phonon collisions make 53% of the scattering of those that carry the heat.", "Half of the heat is carried by phonons below 37 cm⁻¹, and nine tenths below 133, in a spectrum that reaches 3392 and whose widest gap runs from 1686 to 3334. Half is carried by free paths of over 3.0 nm, in modes that hold 0.54% of the heat capacity. Half is carried by phonons that are faster than 2.3 km/s, and half by those that live longer than 1.3 ps. These medians follow whichever modes still carry the heat, so more scattering can raise them. Those figures are of the mean over directions. In the worst one, half of the heat is carried by modes that hold 0.33% of the heat capacity, and the carriers' velocities have a median component that way of 1.7 km/s, and their lifetimes a median of 1.4 ps. In the best, those are 0.33%, 1.9 km/s and 1.3 ps.", "By frequency, in steps of 20 cm⁻¹ from zero, the shares of the heat are 17, 38, 19, 8, 2, 3, 2, 1, 2 and 3%, with 4% above 200. By branch, counted from the lowest at each wavevector, the first 6 carry 27, 28, 21, 4, 4 and 1%, and the other 60 together 16%.", "These are the 8 modes with the largest shares of the heat on this mesh of 350 wavevectors, each with its number of equivalent wavevectors, its frequency, speed and lifetime, and their joint share: branch 3 at q = (0, 0, 1/5), ×2, 31 cm⁻¹, 4.6 km/s, 3.8 ps, 5.6%; branch 1 at q = (0, 1/7, 0), ×2, 16 cm⁻¹, 2.1 km/s, 10 ps, 3.6%; branch 1 at q = (0, 1/7, 1/5), ×4, 23 cm⁻¹, 2.8 km/s, 2.4 ps, 2.5%; branch 2 at q = (0, 1/7, 0), ×2, 23 cm⁻¹, 3.0 km/s, 3.3 ps, 2.5%; branch 2 at q = (0, 0, 1/5), ×2, 17 cm⁻¹, 2.8 km/s, 4.3 ps, 2.3%; branch 2 at q = (1/5, 1/7, 0), ×4, 29 cm⁻¹, 2.7 km/s, 2.2 ps, 2.3%; branch 2 at q = (1/5, 0, 0), ×2, 19 cm⁻¹, 2.4 km/s, 4.7 ps, 2.3%; branch 1 at q = (0, 0, 1/5), ×2, 16 cm⁻¹, 2.4 km/s, 5.4 ps, 2.3%. The modes nearest Γ also stand for the longer waves that the mesh misses, so their shares, and those of the lowest frequencies, depend on the mesh. The four-phonon rates are sampled at random, so the lifetime and share of a mode that is scattered mostly that way can be far off.", "It would be 40% higher without four-phonon scattering, the same with one isotope of each element, and the same by relaxation times. Tunnelling between modes gives 82% of it, or 0.87 W/(m K), which is left out of the shares of the heat above. Our own correction for the longest sound waves, which phono3py's mesh samples poorly, gives 3% of the conductivity. In grains of 100 nm, whose walls scatter every phonon, it is 1.05 W/(m K), or 99% as much. That includes 0.87 W/(m K) of tunnelling, which was calculated again with the walls' scattering added to the modes' widths. Of the heat in those grains, tunnelling aside, half is carried below 38 cm⁻¹ and nine tenths below 139, and the lowest three branches carry 74%. With tunnelling, the conductivity within such a grain is 1.12 W/(m K) along a, 1.07 along b and 1.32 along c. Tunnelling isn't calculated again for the mean values without four-phonon scattering and with one isotope of each element, but is held at 0.87 W/(m K).", "By the fitted force constants, the lowest optical mode at Γ is 61 cm⁻¹, moving the atoms mostly along b, with 47% of its kinetic energy on O (20% on O3 and 19% on O2), 37% on K and 15% on C; and the lowest mode of the waves that double the cell, at q = (0, 0, 1/2), is 38 cm⁻¹, moving the atoms mostly along b, with 43% of its kinetic energy on K, 43% on O (19% on O3 and 18% on O2) and 14% on C. Under 40 cm⁻¹ the fit can be off by tens of cm⁻¹, and can hide a weak instability. A mode can be low because its atoms are heavy, so these shares needn't show which atom is held most loosely.", "At 300 K its phonons are strongly damped. Heat then also shifts their frequencies, which is left out, and can change the value by a third or more. The widths and the four-phonon share may be too high, and the conductivity too low, since the crystal has stiff bonds, with phonons up to 3392 cm⁻¹, and where such bonds swing, as in a molecular ion, this method can overstate four-phonon scattering. Hydrogen's zero-point motion is large, and its effect on the force constants is left out. In our test, r²SCAN gave LiH 1.5 times its measured conductivity, and NaH 3 times a pressed pellet's.", "A separate calculation of its harmonic spectrum, by frozen waves, found no imaginary mode at its own wavevectors."]}, "run_times": {"this_property": ["Drawing of randomly displaced supercells: 2 s on 4 vCPUs (Intel Xeon).", "r²SCAN single point, 62 runs: from 7 s (110 atoms, 2 k-points) to 25 s (110 atoms, 2×2×2 k-mesh) on 16 vCPUs (AMD EPYC), summing to 12 min.", "r²SCAN single point, 12 runs: from 12 s to 23 s (both of those: 66 atoms, 4 k-points) on 4 vCPUs (AMD EPYC), summing to 3.4 min.", "r²SCAN DFPT permittivity and Born charges with their ground state (22 atoms, 36 k-points, further k-points of its own for the field's response): 12 s on 16 vCPUs (AMD EPYC).", "phono3py and FourPhonon, phonon Boltzmann transport with three-phonon scattering and randomly sampled four-phonon processes, after a fit of force constants to given forces (22 atoms, 350 three-phonon q-points): 6.3 min on 16 vCPUs (Intel Xeon).", "Together these used 5.1 vCPU-hours."]}}